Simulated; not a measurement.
{"property": "binding of a point defect to a dislocation", "host": "GaP", "host_structure": "zinc-blende", "dislocation": "90° Shockley partial", "burgers_vector": "1/6⟨112⟩, 2.23 Å long", "line": "⟨110⟩", "glide_plane": "{111}", "core": "Ga core", "form": "glide set, with the double-period reconstruction", "defect": "Si in place of P", "series": ["Substitutes for P, and its vacancy, at the 90° Shockley partial (Ga core; double period) in GaP, by defect", "Si in place of P at the dislocations of GaP, by dislocation"], "definition": "The defect's energy in the perfect crystal less that at its best place found at the core, each over the same cell without it, so that a positive value means attraction. The defect is defined by the atoms added and removed, and may take any shape. The main value has the Fermi level at the middle of each method's own gap, and on each side the charge that HSE06 makes stable there, among those found. The cores' own bands keep their filling.", "cell": "A periodic cell of 576 atoms, 15.4 Å long along the line, has two straight dislocations of opposite sign, joined by a ribbon of intrinsic stacking fault. Each lies 19 Å from the nearest other, and the cell was strained to cancel its mean stress, except along the line. The two cores are chemically unlike, and can carry opposite charges, which shifts each one's electrostatic potential. One dislocation takes the defect.", "method": "Plane-wave PAW DFT in our DFT code, at 0 K, with no vibrations or spin–orbit coupling. Every run has a cutoff of 330 eV (the middle of its fade, and below the program's default for many elements) and Gaussian smearing of 0.01 eV. r²SCAN relaxed the structures, at its own lattice. The values in HSE06 and a dielectric-dependent r²SCAN hybrid (10.7% exact exchange, which is 1/ε∞ in r²SCAN) are single points on those. Each supercell's energy follows our DFT code's search for lower electronic states, magnetic ones included. The reference is a perfect supercell of 576 atoms with the same length along the line. Forces are under 0.02 eV/Å, at the k-point (¼, ¼, ¼). Charged cells have Kumagai and Oba's correction, with r²SCAN's static permittivity (a mean of 11.4), and the two cells are aligned by the potential at the atoms farthest from the cores. A charge counts only where our own test finds its carriers bound to the defect, and not spread through the cell or along a core. A carrier that only a hybrid's own relaxation would trap is missed.", "search": "At the core the learned potential PET-MAD made 64 relaxations, from unlike sites and from random leaps. At each charge of the main search another learned potential relaxed 44 starts. DFT relaxed 27 structures: the lowest of those and some sites picked for their strain or bonding, and at other charges its own lowest and some with a bond opened. The perfect crystal was searched likewise, with 3 in DFT.", "known_errors": "This kind of calculation missed its small check against measurements. In Si, r²SCAN binds neutral O 44% and neutral B 90% more strongly than measured, and neutral Au 53% more weakly, though measurements average over sites. A weaker check of sites, mostly against images of nitride alloys, passed with 9 of 10: in eight cases in GaN, AlN and diamond (four from one experiment) r²SCAN puts the solute on the observed side of the core, as its size alone would, and in GaN it picks the dislocation that gathers more Al, but not the one that gathers more Mg. Binding energies in other hosts, and the charge levels, are unchecked. In 15 repeats, a cell with 1.8 times the atoms changed r²SCAN's binding by 0.025 eV (3%) on average, and by up to 0.08 eV (20%) for a charged dopant in GaAs. In 5, a longer line changed it by 0.016 eV (1%) on average. In 29 random cases, two searches from different seeds, one twice as wide and neither with exchanges of atoms, gave main values within 0.05 eV in 25. For a vacancy and an interstitial in SiC they differed by 0.6 and 0.7 eV (19 and 66%). In 6 cases the energy at some charge differed by over 0.1 eV, so the other charges and the levels are less sure. On 67 bindings in 14 semiconductors, r²SCAN in VASP differed by 0.024 eV (2%) on average, and at most by 0.18 eV (43%), for Cu in InP. That leaves out five in which VASP ended in another spin state, and those in which it gave no value. In 58 tests of r²SCAN, PBEsol and RPBE on small cells, these settings gave forces within 0.5% of those at 600 eV with the default cores.", "doubts": ["A charged defect's binding here includes the electrostatic potential of a charged line, which depends on the distance to the other core, and in a real crystal on its screening.", "Some of these results are doubtful; see the notes after them."], "charge": {"at_the_core": 1, "in_the_perfect_crystal": -1}, "binding_energy_eV": {"r²SCAN": 0.02, "HSE06": 0.26, "dielectric-dependent r²SCAN hybrid": 0.1}, "agreement": "At least one is within 0.03 eV of zero, so the sign is unsure. They span 0.24 eV, or 189% of their mean size.", "by_charge": {"+3": {"r²SCAN at the core": "4 Ga at 2.34–2.60 Å, 0.0 μB, but not stable while the clean core is neutral, so the core itself may hold these carriers", "r²SCAN in the perfect crystal": "not calculated"}, "+2": {"r²SCAN at the core": "4 Ga at 2.34–2.63 Å, 1.0 μB, but not stable while the clean core is neutral, so the core itself may hold these carriers", "r²SCAN in the perfect crystal": "not calculated"}, "+1": {"r²SCAN at the core": "4 Ga at 2.34–2.65 Å, 0.0 μB", "r²SCAN in the perfect crystal": "leaves holes in a band"}, "0": {"r²SCAN at the core": "4 Ga at 2.38–2.44 Å, 1.0 μB", "r²SCAN in the perfect crystal": "4 Ga at 2.35–2.38 Å, 1.0 μB", "binding_eV": {"r²SCAN": 0.77}}, "−1": {"r²SCAN at the core": "4 Ga at 2.38–2.45 Å, 0.0 μB", "r²SCAN in the perfect crystal": "4 Ga at 2.35 Å, 0.0 μB", "binding_eV": {"r²SCAN": 0.22, "HSE06": 0.24}}}, "charge_levels": {"about": "Transitions between the charges that count, in eV above the perfect crystal's valence edge, so with no shallow, hydrogen-like ones. HSE06 has only the charges that r²SCAN makes stable, or nearly so, in or near its gap, at the core or in the crystal. The core's are given only within the window in which the clean core stays neutral, as judged by the clean array's bands and by opening a bond to trap two carriers.", "r²SCAN": {"crystal's_gap": 1.85, "in_the_perfect_crystal": {"0/−1": 0.08}, "window": [0.45, 1.27], "at_the_core": {"+1/−1": 0.82}, "binding_eV_with_the_Fermi_level_at_the_window's_ends": [0.97, 0.22]}, "HSE06": {"crystal's_gap": 2.23, "in_the_perfect_crystal": {"0/−1": 0.14}, "window": [0.75, 1.72], "at_the_core": {"+1/−1": 1.13}, "binding_eV_with_the_Fermi_level_at_the_window's_ends": [1.0, 0.24]}}, "by_place": {"about": "r²SCAN's binding at each unlike place that it relaxed, with the charge −1 there and in the perfect crystal. It leaves out 5 where the defect didn't hold that charge or the other dislocation changed, which may be lower.", "columns": ["x from the core's middle (Å)", "y", "the clean site's volume (% over the crystal's)", "nearest atoms", "binding (eV)"], "rows": [[-2.3, -3.2, 8.3, "4 Ga at 2.38–2.45 Å", 0.22], [1.1, -3.2, 5.0, "4 Ga at 2.35–2.44 Å", 0.14], [-10.2, -9.7, 0.2, "4 Ga at 2.35 Å", 0.03, "between the dislocations"], [3.2, 3.0, -3.5, "4 Ga at 2.31–2.34 Å", -0.6]]}, "structures_in_r²SCAN": {"about": "Of the main states. Atoms are given in Å from the guest, with z along the line, and at the core y normal to {111}. The crystal's nearest neighbours are 2.36 Å apart. A Löwdin charge depends on its basis, and suits only a comparison of the two places.", "clean_core": {"period_ang": 7.71, "in_7.71_ang_of_line": {"rings_of_3_4_5_or_7_atoms": {"5": 4, "7": 8}, "atoms_without_their_four_usual_neighbours": {"Ga bonded to 1 Ga and 3 P": 4}}, "shortest_and_longest_bonds_ang": {"Ga–P": [2.31, 2.51], "Ga–Ga": [2.46, 2.46]}, "least_and_greatest_bond_angle_deg": [93, 137]}, "at_the_core": {"ang_from_the_core's_middle": 0.2, "side": "level with its middle", "clean_site's_Voronoi_volume_percent_over_the_crystal's": 1.7, "clean_site's_neighbours": {"Ga": 4}, "electron's_potential_energy_at_the_clean_site_over_the_far_atoms'_eV": 0.53, "nearest_atoms": "4 Ga at 2.34–2.65 Å", "ang_off_its_site": 0.88, "host_atoms_that_moved_over_0.3_bonds": 1, "Lowdin_charge_e": -0.02, "moment_added_to_the_cell_muB": 0.0, "charge_correction_eV": 0.07, "atoms": ["Si 0.00 0.00 0.00", "Ga -0.17 0.96 2.13", "Ga -0.05 -2.37 0.31", "Ga -0.67 0.92 -2.19", "Ga 2.52 0.77 0.32", "Ga -3.07 0.88 0.48", "P -0.18 3.19 -1.68", "P 1.14 -3.20 -1.59", "P 0.66 -0.04 -3.85", "P -2.37 -3.14 0.39", "P -0.21 3.26 2.28", "P 3.76 -0.08 -1.52", "P 1.13 -3.21 2.22", "P 0.59 -0.08 4.07", "Ga -1.18 3.99 0.28"]}, "in_the_perfect_crystal": {"nearest_atoms": "4 Ga at 2.35 Å", "ang_off_its_site": 0.0, "host_atoms_that_moved_over_0.3_bonds": 0, "Lowdin_charge_e": -0.08, "moment_added_to_the_cell_muB": 0.0, "charge_correction_eV": 0.06, "atoms": ["Si 0.00 0.00 0.00", "Ga -1.11 0.78 -1.91", "Ga -1.11 0.78 1.91", "Ga 0.00 -2.35 0.00", "Ga 2.21 0.78 0.00", "P -0.01 0.01 3.87", "P -0.01 0.01 -3.87", "P -2.23 -3.17 0.00", "P -3.35 0.01 -1.94", "P 1.11 -3.17 1.93", "P -3.35 0.01 1.94", "P -1.12 3.16 -1.94", "P 1.11 -3.17 -1.93", "P -1.12 3.16 1.94", "P 2.25 3.16 0.00", "P 3.36 0.01 -1.93", "P 3.36 0.01 1.93"]}}, "notes_on_the_results": {"doubts": ["r²SCAN's value is between the two unlike charges that HSE06 makes stable. Between its own stable charges it's 0.22 eV."]}, "run_times": ["r²SCAN relaxation of the host alone in the dipole's cell, with a search for lower electronic states, in our DFT code (576 atoms): 44 s on one H200.", "a search of a defect's sites and shapes, with the learned potential PET-MAD, 2 runs (576 atoms): 202 to 452 s each on 16 vCPUs (AMD EPYC).", "r²SCAN relaxation of the defect in the dipole's cell, with a search for lower electronic states, in our DFT code, 27 runs (576 atoms): 43 to 144 s each on one H100.", "relaxations with a learned potential, and not DFT, 8 runs (576 atoms): 4 to 13 s each on one shared H100.", "r²SCAN relaxation of the host after the guest has left, in the dipole's cell, with a search for lower electronic states, in our DFT code, 3 runs (576 atoms): 60 to 72 s each on one H100.", "HSE06 single point of the defect in the dipole's cell, with a search for lower electronic states, in our DFT code, 4 runs (576 atoms): 87 to 96 s each on one H100.", "HSE06 single point of the host alone in the dipole's cell, with a search for lower electronic states, in our DFT code (576 atoms): 79 s on one H200.", "r²SCAN relaxation of carriers that the clean core traps, in the dipole's cell, with a search for lower electronic states, in our DFT code, 2 runs (576 atoms): 54 to 75 s each on one H200.", "HSE06 single point of carriers that the clean core traps, in the dipole's cell, with a search for lower electronic states, in our DFT code (576 atoms): 81 s on one H200.", "dielectric-dependent r²SCAN hybrid single point of the defect in the dipole's cell, with a search for lower electronic states, in our DFT code (576 atoms): 118 s on one H100.", "dielectric-dependent r²SCAN hybrid single point of the host alone in the dipole's cell, with a search for lower electronic states, in our DFT code (576 atoms): 105 s on one H200.", "r²SCAN relaxation of the host alone in the perfect supercell, with a search for lower electronic states, in our DFT code (576 atoms): 35 s on one H200.", "r²SCAN relaxation of the defect in the perfect supercell, with a search for lower electronic states, in our DFT code, 3 runs (576 atoms): 41 to 90 s each on one H100.", "HSE06 single point of the defect in the perfect supercell, with a search for lower electronic states, in our DFT code, 2 runs (576 atoms): 91 to 128 s each on one H100.", "HSE06 single point of the host alone in the perfect supercell, with a search for lower electronic states, in our DFT code (576 atoms): 79 s on one H200.", "dielectric-dependent r²SCAN hybrid single point of the defect in the perfect supercell, with a search for lower electronic states, in our DFT code (576 atoms): 121 s on one H100.", "dielectric-dependent r²SCAN hybrid single point of the host alone in the perfect supercell, with a search for lower electronic states, in our DFT code (576 atoms): 112 s on one H200."]}